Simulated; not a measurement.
{"formula": "Sc2Pt4SnSi", "space_group": "Amm2", "property": "Bader charges", "method": {"name": "r²SCAN, with Bader's analysis of the density", "program": "our DFT code", "known_error": "In our tests on over 100 crystals, our DFT code's and VASP's mean charges of an element differed by 0.01 e in the median, and by about 0.3 e at most, in perchlorates, where our DFT code's match a calculation with all the electrons."}, "notes": ["Sites are numbered by element in the order of the structure's list, and are given only where an element's atoms differ by 0.05 e or more.", "A Bader charge is not an oxidation state: in a salt it's usually smaller, and in an alloy it also counts how the atoms share the space.", "Our own script averages the atoms' charges, and gives any maximum of the density on a bond between two like atoms of a non-metal or metalloid to those atoms.", "Electrons between the atoms, as in an electride, count as an atom's unless the density has a maximum there.", "The values leave out spin–orbit coupling."], "structure": {"cell": {"a": 7.214, "b": 3.59, "c": 10.671}, "sites": [["Sc", "2a", 0, 0, 0], ["Sc", "2b", 0.5, 0, 0.069], ["Pt", "4c", 0.2185, 0, 0.6583], ["Pt", "4c", 0.3113, 0, 0.4019], ["Sn", "2a", 0, 0, 0.2744], ["Si", "2b", 0.5, 0, 0.7938]], "relaxed_in": "r²SCAN", "starting_structure": "a calculated one from the Open Quantum Materials Database"}, "values": {"mean_charges_e": {"Sc": 1.7, "Pt": -1.19, "Sn": 0.53, "Si": 0.82}, "charges_of_unlike_sites_e": {"Sc1": 1.67, "Sc2": 1.73, "Pt1": -1.23, "Pt2": -1.14}, "mean_basin_volumes_Å3": {"Sc": 10.4, "Pt": 22.2, "Sn": 16.9, "Si": 11.6}}, "ground_state": {"method": "r²SCAN", "program": "our DFT code", "energy_above_hull_meV_per_atom": 90, "magnetic_order": "none"}, "run_times": {"this_property": ["Our DFT code, r²SCAN single point with Bader charges (8 atoms, 750 k-points): 55 s on 4 vCPUs (Intel Xeon)."]}}